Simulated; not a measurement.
{"title": "Si in place of Ga, by its depth in GaAs(111)A-2×2", "sort": "surface segregation", "process": "epitaxy on GaAs from the vapour, or its doping, pretreatment or contamination", "equation": "Si (deep) + Ga (shallow) → Si (shallow) + Ga (deep)", "surface": "GaAs(111)A-2×2: one Ga vacancy in each 2×2 unit. It is clean.", "series": [{"series": "surface segregation, as the face changes (dopant: Si; its sublattice: cation sites; crystal: GaAs; cover: none)", "what_changes": "the face", "here": "(111)A-2×2"}, {"series": "surface segregation, as the dopant changes (its sublattice: cation sites; crystal: GaAs; face: (111)A-2×2; cover: none)", "what_changes": "the dopant", "here": "Si"}, {"series": "surface segregation, as its sublattice changes (dopant: Si; crystal: GaAs; face: (111)A-2×2; cover: none)", "what_changes": "its sublattice", "here": "cation sites"}, {"series": "surface segregation, as the crystal changes (dopant: Si; its sublattice: cation sites; face: (111)A-2×2; cover: none)", "what_changes": "the crystal", "here": "GaAs"}], "method": {"slab": "The slab has 10 atomic layers, and was built at the bulk's r²SCAN+rVV10 lattice constants. Its lowest two layers are held, as is the underside's ending of H on three dangling bonds in four. The top's reconstruction and cover were chosen, and weren't tested against others. The dopant was relaxed from the lattice's sites, and from those with four neighbours in the lattice also with one bond stretched. No other form, such as an interstitial, was searched for. For this record DFT relaxed all but the 33 held atoms of the slab's 126 (Ga₅₆SiAs₆₀H₉), in a periodic cell of 13.83 by 13.83 Å at 60° (1.66 nm²) that is 27.5 Å high.", "dft": "Plane-wave PAW DFT in our DFT code, with a cutoff of 510 eV (around which the plane waves fade out), a 2×2 mesh of k-points shifted from Γ by 0.5 and 0.5 of a step, Gaussian smearing of 0.02 eV and a dipole correction. Structures were converged on r²SCAN+rVV10's own forces, to 0.03 eV/Å unless a doubt says otherwise, by our optimiser, in which a learned potential only chooses the next point. Each energy is then a single point with a search for lower electronic states, magnetic ones included. The values in HSE06-D3(BJ), rev-vdW-DF2 and RPBE are such single points on r²SCAN+rVV10's structures, and not those methods' own minima or saddles. RPBE has no dispersion term, so can put a state that dispersion binds, as it does a large adsorbed molecule, far too high. The values on a finer k-mesh are single points on the same structures.", "search": "Each slab was relaxed by DFT from the built lattice, with no search for rebuilt forms, so a lower form may exist.", "warnings": "The optimiser's points go through the program's interface for dynamics, which can warn of a trajectory's energy whenever the search jumps to an unrelated structure. A real change of electronic state at a given structure shows against its single point, and is then listed as a doubt."}, "known_errors": ["This sort of step missed our check against measurements. Against 6 measured segregation enthalpies on Si(001) and Ge(001), r²SCAN+rVV10 was off by 0.29 eV on average (53% of their mean size), and too low in 4. On the same structures the error was 0.30 eV (53%) in HSE06-D3(BJ), 0.26 eV (47%) in rev-vdW-DF2, 0.28 eV (51%) in RPBE. Of 9 differences over 0.3 eV between those cases, r²SCAN+rVV10 had the right sign in 8, and was off by 0.39 eV (72%) on average. The references are all one laboratory's, from growth that may not have reached equilibrium, and no compound was checked.", "On our structures, mostly of non-metals, VASP's single points repeated 133 of r²SCAN+rVV10's barriers to 0.008 eV on average (1% of their mean size), and 159 reaction energies to 0.012 eV (1%). A finer k-mesh moved such values by under 0.01 eV on average (under 1%), and by 0.17 eV at most.", "Segregation energies can depend more on the k-mesh than that average, where the dopant gives a carrier. A dopant can also give its carrier to the surface's own states, and its energy then needn't have levelled off by the deep reference's layer.", "Energies are electronic ones, extrapolated to no smearing, with no zero-point, thermal or entropy terms and no spin–orbit coupling. They hold for this slab and coverage, and the slab's size wasn't varied for this case."], "values": [{"quantity": "segregation energy to the top atomic layer", "definition": "The neutral slab's energy with the Si atom there, less that with it in the fifth atomic layer, so it's negative where the shallower site is favoured. There is one Si atom to 166 Å² of the face, so neither state is the dilute bulk's. Where a layer has several such sites, the lowest counts.", "eV": {"r²SCAN+rVV10": -0.4, "HSE06-D3(BJ)": -0.46, "rev-vdW-DF2": -0.17, "RPBE": -0.24, "r²SCAN+rVV10 on a finer k-mesh": -0.34}, "agreement": "The slab's 3 methods with dispersion agree on the sign, and span 0.29 eV, or 72% of r²SCAN+rVV10's value. RPBE, without dispersion, has the same sign as r²SCAN+rVV10."}, {"quantity": "segregation energy to the third atomic layer", "definition": "As for the value before, at this site.", "eV": {"r²SCAN+rVV10": -0.21, "HSE06-D3(BJ)": -0.24, "rev-vdW-DF2": -0.17, "RPBE": -0.18, "r²SCAN+rVV10 on a finer k-mesh": -0.16}, "agreement": "The slab's 3 methods with dispersion agree on the sign, and span 0.07 eV, or 33% of r²SCAN+rVV10's value. RPBE, without dispersion, has the same sign as r²SCAN+rVV10."}], "notes": ["In HSE06-D3(BJ) the total moment of the state “Si in the third atomic layer” and the state “Si in the fifth atomic layer” doesn't fit the number of electrons, since levels are partly filled over the k-points. A state with a gap may lie lower in that method."], "states": {"about": "All of these are r²SCAN+rVV10's, unless a key names another method. An atom's number is its place in the cell, and a bonded neighbour is any atom within about 1.3 times the sum of the covalent radii, which at a saddle can be a mere contact. Atoms' moments are Hirshfeld's. A slab's gap and edges are those of the whole thin slab at its k-points, surface states and underside included, so they aren't the material's own. Those points omit Γ, so they can overstate even the slab's gap, and serve only to compare states. The dipole is the whole cell's, and is positive where its positive end is on top.", "each": [{"state": "Si in the top atomic layer", "formula": "Ga₅₆SiAs₆₀H₉", "forms_relaxed_by_dft": 1, "bonded_neighbours_Å": {"Si4": "As13 2.35, As17 2.35, As14 2.41"}, "bader_charges_e": {"Si4": 0.71}, "moments_muB": {"cell": 1.0, "Si4": 0.42}, "gap_eV": {"r²SCAN+rVV10": 0.74, "HSE06-D3(BJ)": 0.98}, "band_edges_from_the_vacuum_eV": {"r²SCAN+rVV10": {"highest_filled": -4.14, "lowest_empty": -3.4}, "HSE06-D3(BJ)": {"highest_filled": -4.19, "lowest_empty": -3.21}}, "dipole_e_Å": 0.02, "positions_Å": "Si4 9.34 3.99 20.36; As13 10.20 1.83 20.69; As14 6.95 4.00 20.63; As17 10.21 6.16 20.69"}, {"state": "Si in the third atomic layer", "formula": "Ga₅₆SiAs₆₀H₉", "forms_relaxed_by_dft": 4, "bonded_neighbours_Å": {"Si25": "As13 2.37, As37 2.40, As39 2.40, As35 2.41"}, "bader_charges_e": {"Si25": 1.1}, "gap_eV": {"r²SCAN+rVV10": 0.0, "HSE06-D3(BJ)": 0.0}, "dipole_e_Å": -0.02, "positions_Å": "As13 10.25 1.77 20.42; Si25 10.37 2.00 18.06; As35 11.51 0.03 17.30; As37 8.10 2.01 17.30; As39 11.51 3.98 17.31"}, {"state": "Si in the fifth atomic layer", "formula": "Ga₅₆SiAs₆₀H₉", "forms_relaxed_by_dft": 4, "bonded_neighbours_Å": {"Si49": "As37 2.38, As59 2.39, As60 2.39, As63 2.40"}, "bader_charges_e": {"Si49": 1.21}, "gap_eV": {"r²SCAN+rVV10": 0.0, "HSE06-D3(BJ)": 0.0}, "dipole_e_Å": -0.22, "positions_Å": "As37 8.06 2.01 17.25; Si49 8.06 2.01 14.87; As59 9.20 0.05 14.13; As60 5.81 2.00 14.05; As63 9.20 3.95 14.05"}]}, "run_times": ["r²SCAN+rVV10 relaxation in our DFT code, with the learned potential PET-MAD choosing the steps, 9 runs (126 atoms): 2,157 to 7,644 s each on 32 vCPUs (AMD EPYC, Intel Xeon).", "r²SCAN+rVV10 single point in our DFT code, with a search for lower electronic states, 9 runs (126 atoms): 240 to 2,010 s each on 32 vCPUs (AMD EPYC, Intel Xeon).", "rev-vdW-DF2 single point in our DFT code, with a search for lower electronic states, 3 runs (126 atoms): 202 to 1,544 s each on 32 vCPUs (AMD EPYC, Intel Xeon).", "RPBE single point in our DFT code, with a search for lower electronic states, 3 runs (126 atoms): 239 to 488 s each on 32 vCPUs (AMD EPYC).", "HSE06-D3(BJ) single point in our DFT code, with a search for lower electronic states, 3 runs (126 atoms): 44 to 49 s each on one H100.", "r²SCAN+rVV10 single point in our DFT code, with a search for lower electronic states, 3 runs (126 atoms): 607 to 772 s each on 60 vCPUs (AMD EPYC, Intel Xeon)."]}